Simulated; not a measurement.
{"what": "the N 1s, C 1s and Si 2p XPS lines at a defect", "defect": "a dangling bond on C, backed by three Si", "passivant": "NH₂", "place": "0.9 Å into the 4H-SiC from interface 2, the C face, (000-1), of 4H-SiC under SiO₂", "stack": "SiO₂ on the polar faces of 4H-SiC", "series": ["XPS lines: one dangling bond's passivants (at H187, a dangling bond on C, backed by three Si) in a stack of SiO₂ on the polar faces of 4H-SiC, by the passivant"], "model": "The clean cell has 282 atoms and is 11.1 × 11.1 Å in the plane. It repeats 15 Å of 4H-SiC and 11 Å of amorphous SiO₂, with no vacuum. In the plane the 4H-SiC has r²SCAN's lattice constant (a = 3.078 Å). The film is one small, fully bonded network of about 2.2 g/cm³, which stands in for the glass. Interface 1 has 11 Si–O bonds to the film, with one C adatom on three Si. Interface 2 has eight C–Si and three C–O bonds to the film. The cell is one of 48 networks that were annealed by switching bonds under a model of springs, with eight H atoms on chosen sorts of site. The learned potential PET-MAD relaxed the lowest, and r²SCAN chose among eight for a low energy, a clean gap, a small field in the channel and a usual density. The cell was aged until 47 anneals and pushes with PET-MAD proposed nothing that r²SCAN put 0.01 eV lower. r²SCAN then relaxed its atoms and its period. A real interface has many local structures, and this is only one.", "method": "XPS binding energies by ΔSCF in VASP 6.6.1, with plane waves to 420 eV and PAW potentials, in the screened hybrid HSE06, the meta-GGA r²SCAN and the GGA PBEsol, each self-consistent. A binding energy is the total energy with one core electron taken from one atom, less the ground state's, with the atoms held. The valence electrons relax about the hole. The hole is spherical and has no spin, and the other core electrons are frozen, so there are no multiplets, spin–orbit splittings, satellites or widths. The structures were relaxed beforehand in our DFT code's HSE06. The runs have the one k-point (¼, ¼, ¼). The electron leaves the cell, and the hole's periodic images are removed by this study's own solution of Komsa and Pasquarello's model, with the layers' calculated optical permittivities. That leaves a lone hole at its nearest interface, with the thick layer on each side going on for ever, and with any layer of under 8.5 Å between them as it is. No layer has free carriers. The defect has the lowest form that a search found near its site, from starts that were built by rule or proposed by learned potentials. It's named as it was built, and its bonds show what it became. Only a few of the added and near atoms have a hole. Most near ones were picked for a bond to an added atom or for the largest change of their potential in our DFT code, so they aren't typical. Each charge has the spin that a search for lower electronic states found in our DFT code, and keeps it with the hole. Of the charges that stayed at the defect, those given are up to three that HSE06 has lowest as the Fermi level crosses the gap of 4H-SiC, with the one at its top, and the neutral one of a bare O vacancy. None under −4 was tried, and those over +4 only for some impurities and added protons. The defect's own images are removed by that model too, with static permittivities, and its cell is lined up with the clean stack at the far atoms. The PAW files are C, H, N, O and Si_GW. VASP's warning from BRMIX comes once, as a charged cell's run starts from neutral atoms' densities, and is harmless there. Where mixing didn't settle, a run went on by direct minimisation, and any error from FEXCP is that first try's.", "known_errors": "Against measurements, this study's HSE06 values (r²SCAN's at metals) were off on average by 0.32 eV (28.4%) in 55 shifts of atoms at interfaces or defects (with the right sign in 50 of the 51 of 0.3 eV or more), 0.33 eV (12.1%) in 16 shifts between layers (with the right sign in 16 of the 16 of 0.3 eV or more) and 0.42 eV (42% of a typical shift of 1 eV) in 38 lines counted from another element's or from a metal's Fermi level. Our marks are 25% with nine right signs in ten for each of the first two groups, and 0.5 eV for the third. By those, the first misses. Without GeO₂'s values, whose miss led us to change Ge's PAW file, the first group was 0.29 eV (26.6%) off, and the first misses. 49 more measured values have no calculated one. A measured peak's assignment to a bonding is itself often inferred, and some were measured on another shell, as Ga's and Ge's 3d. Of the shifts in the first two groups, Si's 36 were 0.20 eV (10.8%) off. As a test of the frozen core, HSE06's shifts between gas molecules were set against all-electron ΔSCF in PySCF: N 1s was, on average over 5 shifts, 0.07 eV (2%) off; C 1s was, on average over 6 shifts, 0.09 eV (2%) off, mostly too large; Si 2p was, on average over 5 shifts, 0.26 eV (12%) too large. In r²SCAN, a cell of twice the area moved six shifts in three clean stacks by up to 0.04 eV (4% of a shift of 1 eV), and a 4 × 4 mesh of k-points by up to 0.01. A shift between two layers includes this model's interface dipole. Its error can only be judged from the band offsets, which have the functional's own error too. In our DFT code's HSE06 its barrier for holes from 4H-SiC into amorphous SiO₂, at its (0001) face, is 0.64 eV (23%) under the median of 4 laboratories' measurements, which span 1.1 eV. Over this study's defects the size checks average 0.02, 0.03 and 0.07 eV at charges 0, ±1 and ±2 (about 9, 3 and 6% of the initial-state changes), though far-reaching forms have none. At ±3 and ±4, where few have one, the correction for the defect's images averages 0.4 eV (25%). No higher charge has one, so those are the least sure. ", "notes": ["An unpaired electron splits the lines of the atoms that it lies on, and the values are of the mean.", "No value is given where it wasn't run, as r²SCAN's hole had drawn electrons into an empty level. That is so in HSE06 for N283 in charge +1 and C2 in charge +1.", "No value is given where the hole pulls an empty level under the filled ones, and draws electrons into it, which sudden photoemission need not do. That is so in r²SCAN and PBEsol for N283 in charge +1, C2 in charge +1 and Si17 in charge +1.", "No value is given where a run didn't converge or gave no result. That is so in HSE06 for Si17 in charge +1."], "conventions": "A shift is positive where the binding energy is higher, and counts from a layer's mean line in the clean stack: C 1s and Si 2p from that of the 4H-SiC. A mean line is that of the layer's regular inner atoms, with their mean initial state and the mean screening of up to three of them. A shift's initial-state part is that of the core's Kohn–Sham level in the ground state, and its final-state part is the rest, which comes from how the hole is screened. Each binding energy is calculated as a difference from the same line in a gas, and put on an absolute scale by the measured N 1s at 405.56 eV in NH₃ (as given in Huang, J. Chem. Theory Comput., 20, 7990, 2024), C 1s at 290.91 eV in CH₄ (as given in Huang, J. Chem. Theory Comput., 20, 7990, 2024) and Si 2p at 107.3 eV in SiH₄ (as given in Ozaki, arXiv:1607.05544, 2016). A shift uses no measured value. The valence edge of 4H-SiC is its bulk's, at the layer's middle in the clean stack, in each functional's own bands, and a crystal's includes spin–orbit coupling. Its distance from this cell's last filled level is our DFT code's, with r²SCAN's for PBEsol. A measurement from the Fermi level is higher by that level's height over the edge. An IAO charge is an atom's charge in our DFT code's intrinsic atomic orbitals, in HSE06, without the hole. Atoms keep their numbers in the clean stack. A depth counts from the plane that divides two layers, which an interface's own atoms can lie on either side of. Interface 1 is the Si face, (0001), of 4H-SiC under SiO₂. Interface 2 is the C face, (000-1), of 4H-SiC under SiO₂. Added atoms follow the last. A change is an atom's binding energy with the defect, less its own in the clean stack. Places in Å count from the defect's centre, with z across the layers.", "mean_lines_of_the_clean_stack": [{"line": "Si 2p", "layer": "4H-SiC", "inner_atoms": 60, "of_which_a_hole_counts_in_the_mean": 1, "shift_eV": "the zero", "Si 2p binding energy from the valence edge of 4H-SiC, eV": {"HSE06": 99.22, "r²SCAN": 99.57, "PBEsol": 99.78}, "standard_deviation_of_their_initial_state_shifts_in_PBEsol_eV": 0.14, "slope_of_the_layer's_initial_state_shifts_along_z_in_PBEsol_eV_per_nm": -0.16, "part of the line that is screening by the other layers, in the continuum model, eV": 0.04}, {"line": "C 1s", "layer": "4H-SiC", "inner_atoms": 60, "of_which_a_hole_counts_in_the_mean": 1, "shift_eV": "the zero", "C 1s binding energy from the valence edge of 4H-SiC, eV": {"HSE06": 281.51, "r²SCAN": 281.81, "PBEsol": 282.26}, "standard_deviation_of_their_initial_state_shifts_in_PBEsol_eV": 0.1, "slope_of_the_layer's_initial_state_shifts_along_z_in_PBEsol_eV_per_nm": -0.16, "part of the line that is screening by the other layers, in the continuum model, eV": 0.04}, {"line": "Si 2p", "layer": "amorphous SiO₂", "inner_atoms": 13, "of_which_a_hole_counts_in_the_mean": 3, "shift_eV": {"HSE06": 2.51, "r²SCAN": 2.57, "PBEsol": 2.38}, "Si 2p binding energy from the valence edge of 4H-SiC, eV": {"HSE06": 101.73, "r²SCAN": 102.15, "PBEsol": 102.16}, "standard_deviation_of_their_initial_state_shifts_in_PBEsol_eV": 0.21, "slope_of_the_layer's_initial_state_shifts_along_z_in_PBEsol_eV_per_nm": 0.25, "part of the line that is screening by the other layers, in the continuum model, eV": -0.19}], "the_same_atoms_in_the_clean_stack": [{"atom": "C2", "place": "0.8 Å into the 4H-SiC from interface 2", "bonds_angstrom": {"H187": 1.097, "Si17": 1.861, "Si19": 1.876, "Si16": 1.877}, "iao_charge": -0.99, "C 1s shift, eV": {"HSE06": 0.28, "r²SCAN": 0.32, "PBEsol": 0.24}, "parts_of_PBEsol's_shift_eV": {"initial_state": -0.15, "final_state": 0.39}}, {"atom": "Si17", "place": "1.4 Å into the 4H-SiC from interface 2", "bonds_angstrom": {"C2": 1.861, "C13": 1.867, "C32": 1.875, "C3": 1.88}, "iao_charge": 1.08, "Si 2p shift, eV": {"HSE06": -0.11, "r²SCAN": -0.11, "PBEsol": -0.11}, "parts_of_PBEsol's_shift_eV": {"initial_state": -0.25, "final_state": 0.14}}], "with_the_defect": [{"charge": "+1", "net_spin_moment_mu_B": 1, "hirshfeld_spins_in_dft's_HSE06": {"C2": 0.16, "N283": 0.43}, "Fermi levels at which our DFT code's HSE06 has it lowest of the charges that stayed at the defect, in eV over the valence edge of 4H-SiC where that layer comes nearest, in a gap of 3.13 eV": [0.0, 0.63], "place": "0.6 Å into the amorphous SiO₂ from interface 2", "new_bonds_angstrom": {"C2–N283": 1.38, "N283–H284": 1.02, "N283–H285": 1.01}, "atoms_with_a_hole": [{"atom": "N283", "which": "added", "place": "0.7 Å into the amorphous SiO₂ from interface 2", "bonds_angstrom": {"H285": 1.011, "H284": 1.018, "C2": 1.382}, "bond_angles_degrees": [113, 122, 124], "iao_charge": -0.33}, {"atom": "C2", "which": "bonded to the added N", "place": "0.7 Å into the 4H-SiC from interface 2", "bonds_angstrom": {"N283": 1.382, "Si19": 1.925, "Si16": 1.95, "Si17": 1.972}, "iao_charge": -0.58}, {"atom": "Si17", "which": "2.6 Å from the defect's centre", "place": "1.4 Å into the 4H-SiC from interface 2", "bonds_angstrom": {"C32": 1.841, "C13": 1.852, "C3": 1.872, "C2": 1.972}, "iao_charge": 1.08}], "near_atoms_angstrom": {"N283": [0.02, -0.02, -0.08], "H285": [0.49, 0.73, -0.56], "H284": [-0.68, -0.49, -0.65], "C2": [0.17, -0.23, 1.28], "Si17": [-1.19, 0.99, 2.03], "O256": [-1.06, 2.45, -0.09], "Si19": [1.93, 0.3, 1.85], "O266": [1.77, -1.73, -1.07], "Si16": [-0.31, -1.99, 1.97], "O246": [-2.31, -1.22, -1.06], "C3": [-0.78, 2.67, 1.31], "O260": [-0.51, 0.96, -2.92], "Si206": [1.01, -3.03, -0.51], "O251": [-0.5, -3.02, -1.06], "C7": [2.32, 2.02, 1.09], "Si201": [-3.28, -0.12, -0.33], "O275": [1.58, 2.21, -1.87], "Si198": [-1.99, -2.73, -0.51], "O255": [3.18, 0.45, -1.16], "Si195": [2.78, 1.93, -0.8], "C11": [1.0, -3.14, 1.34], "Si212": [0.73, 2.0, -3.25], "C34": [1.87, 0.28, 3.75]}, "PBEsol's initial-state changes of the near atoms' lines, with no hole, eV": {"C2 1s": 2.27, "Si17 2p": 0.88, "O256 1s": 0.79, "Si19 2p": 0.59, "O266 1s": 0.47, "Si16 2p": 0.71, "O246 1s": 0.76, "C3 1s": 0.78, "O260 1s": 0.53, "Si206 2p": 0.5, "O251 1s": 0.59, "C7 1s": 0.57, "Si201 2p": 0.61, "O275 1s": 0.64, "Si198 2p": 0.61, "O255 1s": 0.49, "Si195 2p": 0.53, "C11 1s": 0.58, "Si212 2p": 0.5, "C34 1s": 0.46}}, {"charge": "0", "net_spin_moment_mu_B": 0, "Fermi levels at which our DFT code's HSE06 has it lowest of the charges that stayed at the defect, in eV over the valence edge of 4H-SiC where that layer comes nearest, in a gap of 3.13 eV": [0.64, 3.13], "place": "0.6 Å into the amorphous SiO₂ from interface 2", "new_bonds_angstrom": {"C2–N283": 1.47, "N283–H284": 1.01, "N283–H285": 1.01}, "atoms_with_a_hole": [{"atom": "N283", "which": "added", "place": "0.7 Å into the amorphous SiO₂ from interface 2", "bonds_angstrom": {"H284": 1.006, "H285": 1.009, "C2": 1.466}, "bond_angles_degrees": [108, 113, 116], "iao_charge": -0.66, "N 1s binding energy from the valence edge of 4H-SiC, eV": {"HSE06": 396.56, "r²SCAN": 397.0, "PBEsol": 397.26}}, {"atom": "C2", "which": "bonded to the added N", "place": "0.7 Å into the 4H-SiC from interface 2", "bonds_angstrom": {"N283": 1.466, "Si17": 1.872, "Si19": 1.891, "Si16": 1.9}, "iao_charge": -0.66, "C 1s shift, eV": {"HSE06": 0.97, "r²SCAN": 0.99, "PBEsol": 0.95}, "parts_of_PBEsol's_shift_eV": {"initial_state": 0.66, "final_state": 0.29}, "change_eV": {"HSE06": 0.68, "r²SCAN": 0.67, "PBEsol": 0.7}, "parts_of_PBEsol's_change_eV": {"initial_state": 0.81, "final_state": -0.11}}, {"atom": "Si17", "which": "2.5 Å from the defect's centre", "place": "1.4 Å into the 4H-SiC from interface 2", "bonds_angstrom": {"C32": 1.862, "C13": 1.867, "C2": 1.872, "C3": 1.892}, "iao_charge": 1.06, "Si 2p shift, eV": {"HSE06": -0.19, "r²SCAN": -0.2, "PBEsol": -0.19}, "parts_of_PBEsol's_shift_eV": {"initial_state": -0.29, "final_state": 0.1}, "change_eV": {"HSE06": -0.08, "r²SCAN": -0.09, "PBEsol": -0.08}, "parts_of_PBEsol's_change_eV": {"initial_state": -0.04, "final_state": -0.04}}], "near_atoms_angstrom": {"N283": [-0.22, -0.07, -0.13], "H285": [-0.24, 0.89, -0.43], "H284": [0.39, -0.59, -0.75], "C2": [0.07, -0.23, 1.3], "Si17": [-1.22, 0.94, 2.0], "Si19": [1.82, 0.27, 1.81], "O266": [1.73, -1.79, -1.09], "O256": [-1.14, 2.54, -0.1], "Si16": [-0.36, -1.96, 1.94], "C3": [-0.86, 2.67, 1.32], "O246": [-2.54, -1.35, -1.19], "O260": [-0.56, 0.97, -2.96], "C13": [-2.89, 0.41, 1.36], "Si206": [0.94, -3.07, -0.52], "O251": [-0.56, -3.06, -1.09], "O255": [3.05, 0.42, -1.2], "Si201": [-3.29, -0.17, -0.37], "O275": [1.54, 2.26, -1.93], "Si213": [3.13, -1.07, -0.67], "C11": [0.93, -3.17, 1.33], "Si214": [-2.55, 2.64, -0.93], "C34": [1.81, 0.26, 3.74], "C31": [-0.34, -1.96, 3.82]}, "PBEsol's initial-state changes of the near atoms' lines, with no hole, eV": {"C2 1s": 0.81, "Si17 2p": -0.04, "Si19 2p": -0.1, "O266 1s": 0.1, "O256 1s": 0.05, "Si16 2p": -0.02, "C3 1s": 0.04, "O246 1s": -0.24, "O260 1s": 0.07, "C13 1s": 0.0, "Si206 2p": 0.06, "O251 1s": 0.04, "O255 1s": 0.05, "Si201 2p": 0.01, "O275 1s": 0.07, "Si213 2p": 0.08, "C11 1s": 0.06, "Si214 2p": 0.03, "C34 1s": 0.0, "C31 1s": 0.04}}], "agreement_of_the_functionals_on_the_changes": {"margin": 0.1, "all methods": {"on_each_atom's_sign": {"agree": 1, "disagree": 0, "too_close_to_tell": 1}, "on_each_pair's_order": {"agree": 1, "disagree": 0}}, "r²SCAN against HSE06": {"on_each_atom's_sign": {"agree": 1, "disagree": 0, "too_close_to_tell": 1}, "on_each_pair's_order": {"agree": 1, "disagree": 0}, "mean_difference": -0.01, "mean_absolute_difference_as_percent_of_the_mean_size": 2.6, "mean_absolute_difference_in_changes_between_atoms_as_percent_of_their_mean_size": 0.0}, "PBEsol against HSE06": {"on_each_atom's_sign": {"agree": 1, "disagree": 0, "too_close_to_tell": 1}, "on_each_pair's_order": {"agree": 1, "disagree": 0}, "mean_difference": 0.01, "mean_absolute_difference_as_percent_of_the_mean_size": 2.6, "mean_absolute_difference_in_changes_between_atoms_as_percent_of_their_mean_size": 2.6}}, "median minutes for one hole on 32 CPUs, with each functional starting from the last one's orbitals": {"PBEsol": 2.9, "r²SCAN": 4.0, "HSE06": 19.1}, "run_times": ["single points of the ground state in VASP, in PBEsol, then r²SCAN, then HSE06, 3 runs (282 to 284 atoms): 1,246 to 3,856 s each on 32 vCPUs (AMD EPYC, Intel Xeon).", "single points with a core hole in VASP, in PBEsol, then r²SCAN, then HSE06, 11 runs (282 to 284 atoms): 1,080 to 12,828 s each on 32 vCPUs (AMD EPYC, Intel Xeon).", "single points with a core hole in VASP, in PBEsol, then r²SCAN, 2 runs (284 atoms): 1,125 to 1,331 s each on 32 vCPUs (AMD EPYC)."]}